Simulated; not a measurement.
{"formula": "C2H6N4O4PRb", "space_group": "Fdd2", "property": "band gap", "method": {"name": "HSE06, without phonons or spin–orbit coupling, but for the values that name the coupling", "program": "dft"}, "notes": ["HSE06's band edges were sought on its k-mesh, at points where the ground state's bands lie at or near their edges, and where its own levels pointed to a narrower gap. So a place that symmetry doesn't fix is usually taken from those bands, and is only rough.", "Coordinates of k are in the reciprocal axes of the conventional cell."], "values": {"band_gap_eV": 7.03, "gap_type": "direct", "valence_top_at": "near k = (0, 0, 0.81)", "conduction_bottom_at": "near k = (0, 0, 0.81)", "least_direct_gap_eV": 7.03, "band_gap_with_spin_orbit_eV": 7.03}, "structure": {"cell": {"a": 10.609, "b": 12.538, "c": 11.061}, "sites": [["Rb", "8a", 0, 0, -0.0008], ["C", "16b", 0.0845, 0.1375, 0.7157], ["P", "8a", 0, 0, 0.3196], ["O", "16b", 0.0129, 0.3608, 0.2801], ["O", "16b", 0.0295, 0.1008, 0.253], ["N", "16b", 0.0984, 0.2978, 0.9512], ["N", "16b", 0.1247, 0.229, 0.6607], ["H", "16b", 0.0312, 0.2929, 0.8866], ["H", "16b", 0.0715, 0.2941, 0.6839], ["H", "16b", 0.1113, 0.4792, 0.2317]], "relaxed_in": "r²SCAN+rVV10", "starting_structure": "a calculated one from the Materials Project"}, "ground_state": {"method": "r²SCAN+rVV10", "program": "dft", "energy_above_hull_meV_per_atom": 21, "band_gap_eV": 5.93, "magnetic_order": "none"}, "notes_on_the_results": {"notes": ["Spin–orbit coupling doesn't change the gap in r²SCAN on this structure, and so is taken not to change HSE06's."], "on_the_method": {"known_error": "In our tests on 19 crystals other than halides to which it gave over 6 eV, HSE06 missed the measured gap, mostly an edge of absorption, by 0.65 eV on average, and was usually too narrow."}}, "run_times": {"this_property": ["HSE06 single point with band energies (36 atoms, 16 k-points, bands at 5 k-points): 37 s on 16 vCPUs (AMD EPYC).", "r²SCAN single point (36 atoms, 3×3×3 k-mesh): 17 s on 4 vCPUs (AMD EPYC).", "r²SCAN single point (36 atoms, 5×5×5 k-mesh): 11 s on 16 vCPUs (AMD EPYC).", "r²SCAN single point with band energies, 3 runs (36 atoms, 3×3×3 k-mesh): from 10 s (bands at 15 k-points) to 18 s (bands at 43 k-points) on 16 vCPUs (AMD EPYC), summing to 39 s.", "r²SCAN+SOC single point with band energies (36 atoms, 3×3×3 k-mesh, with a search for the band edges over many further k-points): 68 s on 16 vCPUs (AMD EPYC).", "Together these used 42 vCPU-minutes.", "Of these, the runs added for a study of the band edges with spin–orbit coupling (methods run: r²SCAN, r²SCAN+SOC) used 33 vCPU-minutes.", "A calculation may also rest on runs that weren't added for it."]}}